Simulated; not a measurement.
{"formula": "Ba6PtS5", "space_group": "C2/m", "property": "phonon spectrum", "method": {"name": "harmonic phonons by finite displacements in r²SCAN+rVV10", "program": "The DFT code for the forces and phonopy 4.13 for the interpolation, with our own scripts for the force constants and sums", "known_error": "In our tests of r²SCAN on insulators without moments, the highest optical frequency at Γ, without any longitudinal shift, was typically 1.3% from the measured one (91 crystals) and the entropy at 298 K 1.2% (62), with nine in ten within about 6 and 4%, but one soft polar mode was 30% too low."}, "notes": ["The force constants are from frozen waves at 6 distinct wavevectors, on a superlattice that is at least 15 Å across.", "The LO–TO splitting is from Born charges and ε∞ found by perturbation theory with r²SCAN.", "The optical frequencies at Γ are without the shift of the longitudinal modes.", "The sums over the modes are given whether or not the crystal survives to each temperature, and leave out anharmonicity and thermal expansion.", "An instability between the calculated wavevectors could be missed, as could a weak one to a uniform strain.", "The Debye temperature is that of a Debye spectrum with the same mean frequency, and can lie far from the usual one, which rests on the sound waves.", "The dispersion's lines are in the reciprocal axes of the conventional cell, and run from Γ up to the wave that doubles the primitive cell. A point with * is interpolated, which is least sure for the lowest branches, and can make a real mode imaginary. At ζ = 0 the longitudinal modes have their shift for that direction.", "Wavevectors q are in the reciprocal axes of the conventional cell. After ≡ comes the shortest equivalent one.", "The values leave out spin–orbit coupling.", "The remaining notes are on the crystal's structure and ground state.", "The gap in r²SCAN+rVV10 is typically 20 to 30% too narrow, by our tests.", "With spin–orbit coupling a gap in r²SCAN+rVV10 is usually too narrow, so it needn't be nearer the real one than the gap without."], "structure": {"cell": {"a": 7.816, "b": 13.538, "c": 7.816, "beta": 109.48}, "sites": [["Ba", "4i", 0.2498, 0, 0.7499], ["Ba", "8j", 0.2502, 0.3334, 0.7505], ["Pt", "2a", 0, 0, 0], ["S", "2d", 0, 0.5, 0.5], ["S", "4g", 0, 0.3336, 0], ["S", "4h", 0, 0.1673, 0.5]], "relaxed_in": "r²SCAN+rVV10", "starting_structure": "a calculated one from the Alexandria database"}, "values": {"has_imaginary_modes": false, "highest_frequency_cm-1": 249, "optical_frequencies_at_gamma_cm-1": [62, 64, 65, 75, 75, 77, 78, 80, 80, 82, 85, 86, 89, 106, 107, 108, 109, 133, 158, 159, 159, 169, 172, 172, 173, 173, 174, 178, 190, 191, 202, 203, 218], "highest_longitudinal_frequency_at_gamma_cm-1": 249, "frequencies_at_zone_boundary_cm-1": {"q = (1, 0, 0) ≡ (0, 1, 0)": [41, 49, 49, 51, 61, 62, 69, 72, 75, 76, 76, 78, 80, 83, 86, 91, 99, 101, 108, 108, 133, 164, 165, 165, 165, 166, 171, 172, 173, 174, 179, 191, 203, 216, 218, 240], "q = (1/2, 1/2, 0)": [43, 51, 51, 54, 61, 69, 71, 72, 75, 77, 78, 80, 81, 82, 84, 94, 103, 108, 108, 110, 110, 164, 165, 167, 168, 169, 171, 172, 173, 175, 192, 195, 205, 206, 213, 237], "q = (1/2, 1/2, 1/2)": [45, 48, 50, 55, 61, 62, 65, 69, 69, 75, 76, 76, 76, 78, 80, 99, 101, 107, 109, 110, 133, 164, 164, 165, 167, 168, 169, 170, 171, 171, 179, 196, 207, 211, 218, 229], "q = (0, 0, 1/2)": [47, 47, 55, 55, 55, 70, 70, 77, 78, 79, 79, 83, 84, 85, 87, 88, 98, 106, 107, 109, 109, 163, 164, 169, 170, 170, 170, 172, 176, 177, 189, 191, 202, 203, 222, 246], "q = (1, 0, 1/2) ≡ (0, 1, 1/2)": [48, 48, 53, 60, 62, 66, 68, 69, 69, 72, 74, 78, 78, 81, 84, 106, 107, 108, 109, 110, 111, 166, 166, 167, 167, 168, 169, 170, 170, 175, 195, 200, 202, 206, 219, 220]}, "dispersion_cm-1": {"(ζ, 0, 0)": {"ζ = 0": [0, 0, 0, 62, 65, 65, 75, 75, 78, 78, 80, 80, 83, 86, 86, 89, 106, 107, 108, 109, 133, 159, 159, 169, 171, 172, 173, 173, 174, 178, 188, 191, 202, 203, 218, 247], "ζ = 1/2*": [48, 49, 51, 58, 61, 66, 67, 69, 75, 76, 77, 79, 82, 85, 86, 91, 106, 109, 109, 109, 110, 161, 165, 168, 168, 169, 170, 172, 175, 175, 192, 195, 204, 207, 213, 238], "ζ = 1": [41, 49, 49, 51, 61, 62, 69, 72, 75, 76, 76, 78, 80, 83, 86, 91, 99, 101, 108, 108, 133, 164, 165, 165, 165, 166, 171, 172, 173, 174, 179, 191, 203, 216, 218, 240]}, "(0, ζ, 0)": {"ζ = 0": [0, 0, 0, 62, 64, 66, 75, 75, 77, 78, 80, 81, 82, 85, 86, 89, 106, 107, 108, 109, 133, 158, 159, 169, 172, 172, 173, 173, 174, 178, 190, 190, 202, 203, 218, 247], "ζ = 1/2*": [23, 34, 44, 58, 60, 66, 73, 75, 75, 76, 79, 79, 81, 84, 86, 87, 94, 96, 115, 125, 126, 160, 161, 167, 170, 172, 173, 174, 176, 177, 178, 185, 210, 210, 214, 244], "ζ = 1": [41, 49, 49, 51, 61, 62, 69, 72, 75, 76, 76, 78, 80, 83, 86, 91, 99, 101, 108, 108, 133, 164, 165, 165, 165, 166, 171, 172, 173, 174, 179, 191, 203, 216, 218, 240]}, "(0, 0, ζ)": {"ζ = 0": [0, 0, 0, 62, 64, 65, 75, 75, 78, 78, 80, 80, 82, 86, 87, 89, 106, 107, 108, 109, 133, 159, 159, 169, 172, 172, 173, 173, 174, 178, 190, 191, 202, 203, 214, 249], "ζ = 1/4*": [28, 29, 40, 63, 63, 65, 73, 73, 78, 78, 79, 80, 84, 85, 87, 89, 107, 107, 107, 109, 121, 160, 161, 169, 170, 171, 172, 174, 175, 176, 190, 191, 201, 202, 218, 248], "ζ = 1/2": [47, 47, 55, 55, 55, 70, 70, 77, 78, 79, 79, 83, 84, 85, 87, 88, 98, 106, 107, 109, 109, 163, 164, 169, 170, 170, 170, 172, 176, 177, 189, 191, 202, 203, 222, 246]}}, "density_of_states": {"bin_width_cm-1": 20, "percent_of_modes": [0, 2, 9, 24, 11, 11, 2, 0, 25, 5, 8, 3, 1]}, "mean_frequency_cm-1": 123, "mean_frequency_by_element_cm-1": {"Ba": 88, "Pt": 60, "S": 177}, "debye_temperature_of_the_mean_frequency_K": 235, "widest_gap_cm-1": 25, "branch_groups": [{"branches": 21, "range_cm-1": [0, 133], "kinetic_energy_percent": {"Ba": 81, "Pt": 14}}, {"branches": 15, "range_cm-1": [158, 249], "kinetic_energy_percent": {"S": 93}}], "zero_point_energy_meV_per_atom": 22.8, "vibrational_free_energy_meV_per_atom": {"50 K": 22, "100 K": 15, "200 K": -11, "298 K": -48, "600 K": -208, "1000 K": -479}, "vibrational_entropy_J_per_K_mol_atoms": {"50 K": 6.6, "100 K": 17.2, "200 K": 32.0, "298 K": 41.5, "600 K": 58.6, "1000 K": 71.3}, "isochoric_heat_capacity_J_per_K_mol_atoms": {"50 K": 11.2, "100 K": 19.0, "200 K": 23.1, "298 K": 24.1, "600 K": 24.7, "1000 K": 24.9}, "isochoric_specific_heat_at_298_K_J_per_g_K": 0.245, "mean_on_site_force_constant_N_per_m": {"Ba": 70, "Pt": 45, "S": 62}, "rms_displacement_along_one_axis_at_298_K_Å": {"Ba": 0.103, "Pt": 0.117, "S": 0.107}, "rms_displacement_along_one_axis_at_0_K_Å": {"Ba": 0.04, "Pt": 0.04, "S": 0.057}, "rms_displacement_by_axis_at_298_K_Å": {"Ba": {"a": 0.103, "b": 0.102, "c": 0.103}, "Pt": {"a": 0.117, "b": 0.116, "c": 0.117}, "S": {"a": 0.107, "b": 0.107, "c": 0.108}}}, "ground_state": {"method": "r²SCAN+rVV10", "program": "dft", "energy_above_hull_meV_per_atom": 32, "magnetic_order": "none"}, "notes_on_the_results": {"notes": ["The zone's boundary is listed only where a wave doubles the cell. The softest mode there has 49% of its kinetic energy on Ba and 46% on Pt. Pt moves furthest."]}, "run_times": {"this_property": ["r²SCAN+rVV10 single point (12 atoms, 48 k-points): 23 s on 4 vCPUs (AMD EPYC).", "r²SCAN+rVV10 single point, 98 runs: from 5 s (12 atoms, 48 k-points) to 23 s (24 atoms, 24 k-points) on 16 vCPUs (AMD EPYC), summing to 24 min.", "r²SCAN DFPT permittivity and Born charges with their ground state (12 atoms, 36 k-points, further k-points of its own for the field's response): 42 s on 16 vCPUs (AMD EPYC).", "phonopy, phonon spectrum and thermal properties from given force constants (12 atoms): 3 s on 4 vCPUs (AMD EPYC).", "phonopy, phonon density of states from given force constants (12 atoms): 3 s on 4 vCPUs (AMD EPYC).", "phonopy, phonon dispersion from given force constants (12 atoms): 2 s on 4 vCPUs (AMD EPYC).", "Together these used 6.6 vCPU-hours."]}}